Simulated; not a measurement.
{"material": "A free film of antipolar orthorhombic (Pbca) ZrO2 with (001) faces, 6 layers of cations thick, at its crystal's own lattice, with 2 × (H2O taken up) on each face of the cell", "series": ["A free film of antipolar orthorhombic (Pbca) ZrO2 with (001) faces, 6 layers of cations thick, at its crystal's own lattice, with both faces ended alike. What changes is the ending.", "A free film of a compound in the phase antipolar orthorhombic (Pbca) with (001) faces, 6 layers of cations thick, at its crystal's own lattice, with 2 × (H2O taken up) on each face of the cell. What changes is the compound.", "A free film of antipolar orthorhombic (Pbca) ZrO2 with (001) faces, 6 layers of cations thick, at its crystal's own lattice, with n × (H2O taken up) on each face of the cell. What changes is the number n."], "method": "Plane-wave PAW DFT in VASP 6.6.1, with static nuclei and a 600 eV cutoff, on a neutral periodic film of Zr24O52H8 with 14 Å of vacuum and a dipole correction. It was cut from the crystal's r²SCAN+rVV10 structure (indexed on a cell of 10.068, 5.263 and 5.085 Å at 90.0°, 90.0° and 90.0°), with a face of 5.263 × 10.068 Å at 90.0°. Energies are on a 2×1 k-mesh that is shifted off Γ. Levels are on a 2×2 one with Γ, which can miss a band's edge, and so are HSE06's energies, as differences from r²SCAN+rVV10's. One-shot HSE06 is HSE06's energy and levels on r²SCAN+rVV10's orbitals, without self-consistency. There is no vibrational energy, substrate or electrode. The learned potential PET-MAD, with an electrostatic term of ours, relaxed 2051 arrangements of a face on 5 cuts of the crystal, with the inside held, and then 125 whole films. With its steps, r²SCAN+rVV10 relaxed 3 structures, and this is the lowest that keeps the phase. The others ended +0.09 and +0.10 eV from it. No larger cell was searched, and no other phase unless the film fell into it. Every atom was free, with no symmetry. The other functionals' values are single points on that structure and on its crystal's. By our own marks, a film keeps its phase if at most a twentieth of its middle layers' bonds break, as few are new, and as vectors they lie within 0.35 Å of the crystal's on average. A bond that moves by over 1.2 Å counts as broken.", "known_errors": ["r²SCAN+rVV10's adsorption energies of water, with no vibrations, against 10 heats measured on oxides' powders: 39% off on average (our mark is 25%), and 10 are too large in size; the changes between them are 59% off (mark 50%), and 26 of 33 go the right way. This missed our marks.", "r²SCAN+rVV10's adsorption energies of water and ammonia, with no vibrations, against 6 from thermal desorption off single faces of TiO2 and MgO: 24% off on average (our mark is 25%), and 5 are too large in size; the changes between them are 40% off (mark 50%), and 6 of 6 go the right way. This met our marks.", "r²SCAN+rVV10's surface energies with water, against 7 measured on powders: 62% off on average (our mark is 25%), and 0 are too large in size; the changes between them are 92% off (mark 50%), and 13 of 17 go the right way. This missed our marks.", "The crystals' ionisation energies in HSE06, one-shot or self-consistent, against 9 from photoemission on oxides and GaN: 7% off on average (our mark is 10%), and 3 are too large in size; the changes between them are 71% off (mark 50%), and 24 of 27 go the right way. This missed our marks.", "A search with twice the effort, from another seed, found a lower form, by over 0.02 J/m², in 3 of 34 films with an ending or moved ions that keep their phase. The largest gain was 0.09 J/m², or 8% of their mean surface energy.", "The records give the forms so found, but a film with no such start may have missed as much.", "With hydrogen on the faces, the levels depend on which of several nearly tied arrangements is lowest. In 33 of our first 94 watered films with several forms, those within 0.1 eV of each other differed by over 0.5 eV in the vacuum's step, and by up to 1.9 eV, or 30% of an ionisation energy.", "In PBEsol, Quantum ESPRESSO's energies for each area differ from VASP's by 1.1% on average, in 82 of our bare films.", "On average over the 319 of our bare ZrO2 films that had both, one-shot HSE06 differs from self-consistent HSE06 by 0.2% in the energy for each area, +0.05 eV (+0.6%) in the ionisation energy and +0.12 eV (+2.4%) in the gap."], "doubts": ["Some of these results are doubtful; see the notes after them."], "thickness_at_the_crystal's_density_nm": 1.53, "r²SCAN+rVV10_phase": "Of the 84 bonds that its middle has as cut, it has broken 0, and it has made 0 new. As vectors they lie 0.03 Å from the crystal's. The coordination there is 6.8. So it keeps its phase.", "energies": {"about": "The film's energy over that of its crystal and the gases, for the area of its two faces, so it's their mean. The cell takes up 4 H2O, as free molecules at 0 K.", "surface_energy_J_per_m2": {"r²SCAN+rVV10": 0.61, "r²SCAN": 0.458, "PBEsol": 0.441, "LDA": 0.47, "one-shot HSE06": 0.429, "spread_as_percent_of_the_main_value": 30}, "the_compound's_usual_phase": "monoclinic (P2₁/c)", "the_film's_energy_over_that_phase's_crystal_and_the_gases_meV_per_cation": {"r²SCAN+rVV10": 189.0, "r²SCAN": 166.1, "PBEsol": 162.7, "LDA": 155.9, "one-shot HSE06": 172.6}, "its_own_crystal's_part_of_that_meV_per_cation": {"r²SCAN+rVV10": 21.0, "r²SCAN": 39.8, "PBEsol": 41.0, "LDA": 26.4, "one-shot HSE06": 54.5}, "coverage": "3.77 × (H2O taken up) per nm²", "energy_of_the_change_from_the_bare_film_eV": {"for": "each (H2O taken up)", "r²SCAN+rVV10": -2.251, "r²SCAN": -2.065, "PBEsol": -1.858, "LDA": -2.22, "one-shot HSE06": -1.893, "methods_agree_on_the_sign": "yes"}}, "r²SCAN+rVV10_stress": {"about": "The film's stress beyond its crystal's, as the mean of its two faces. It's positive where a face would shrink, and x is along the cell's first axis.", "surface_stress_N_per_m": {"xx": 0.51, "yy": 0.72, "xy": 0.0}}, "levels_eV": {"the_top's_vacuum_over_the_bottom's": {"r²SCAN+rVV10": 0.0, "r²SCAN": 0.0, "PBEsol": 0.0, "LDA": 0.0}, "about_the_edges": "Against the vacuum beside each face. The film's own edges are its last filled and first empty levels, wherever in the film they lie. The crystal's edges are those of the bulk, placed by the mean potential at the middle layers' cations, so they leave out surface states and confinement.", "the_film's_own_edges": {"r²SCAN+rVV10": {"top": {"ionisation_energy": 6.42, "electron_affinity": 1.99}, "bottom": {"ionisation_energy": 6.42, "electron_affinity": 1.99}, "gap": 4.43}, "one-shot HSE06": {"top": {"ionisation_energy": 7.19, "electron_affinity": 1.52}, "bottom": {"ionisation_energy": 7.19, "electron_affinity": 1.52}, "gap": 5.67}}, "the_crystal's_edges": {"r²SCAN+rVV10": {"top": {"ionisation_energy": 6.45, "electron_affinity": 2.09}, "bottom": {"ionisation_energy": 6.45, "electron_affinity": 2.09}, "gap": 4.36}, "one-shot HSE06": {"top": {"ionisation_energy": 7.2, "electron_affinity": 1.63}, "bottom": {"ionisation_energy": 7.2, "electron_affinity": 1.63}, "gap": 5.57}}, "change_in_the_crystal's_ionisation_energy_from_the_bare_film_as_the_faces'_mean": {"r²SCAN+rVV10": -1.24, "one-shot HSE06": -1.24, "methods_agree_on_the_sign": "yes"}}, "r²SCAN+rVV10_structure": {"about": "Coordinations are Hoppe's effective ones, with their weighted bond lengths. An anion's charge is Bader's, with its hydrogens'. A face's anions are those down to 1.2 Å under its outer layer of cations.", "space_group_within_0.05_A": "P2_1/c", "its_cut_leaves_two_like_faces": true, "the_crystal": {"coordination": 6.8, "bond_A": 2.151, "bader_charge_e": 2.68, "anions": ["8 O on 3 cations at 2.12 Å, -1.33 e", "8 O on 4 cations at 2.19 Å, -1.35 e"]}, "layers_of_cations_from_the_top": {"coordination": [5.6, 6.8, 6.8, 6.8, 6.8, 5.6], "bond_A": [2.096, 2.151, 2.151, 2.151, 2.151, 2.096], "bader_charge_e": [2.66, 2.68, 2.68, 2.68, 2.68, 2.66]}, "spacings_between_them_A": [2.481, 2.541, 2.536, 2.541, 2.481], "their_changes_from_the_crystal's_percent": [-2.4, -0.1, -0.3, -0.1, -2.4], "each_face's_anions_and_any_foreign_ones_inside": {"top": ["2 O on 2 cations at 1.99 Å, -1.28 e", "2 O on 3 cations at 2.10 Å, -1.31 e", "2 O on 4 cations at 2.21 Å, -1.35 e", "2 OH on 1 cation at 2.03 Å, -0.68 e", "2 OH on 2 cations at 2.21 Å, -0.70 e"], "bottom": ["2 O on 2 cations at 1.99 Å, -1.28 e", "2 O on 3 cations at 2.10 Å, -1.31 e", "2 O on 4 cations at 2.21 Å, -1.35 e", "2 OH on 1 cation at 2.03 Å, -0.68 e", "2 OH on 2 cations at 2.21 Å, -0.70 e"]}, "cell_A": [[5.263, 0.0, 0.0], [0.0, 10.068, 0.0], [0.0, 0.0, 31.7]], "fractional_positions": {"H": "0.5927 0.0794 0.7787; 0.0924 0.4225 0.7787; 0.5164 0.4368 0.7507; 0.0165 0.0640 0.7507; 0.9821 0.9362 0.2493; 0.4824 0.5636 0.2493; 0.9063 0.5783 0.2213; 0.4054 0.9208 0.2213", "O": "0.6625 0.1155 0.7532; 0.1626 0.3862 0.7532; 0.1504 0.0081 0.7388; 0.6505 0.4926 0.7388; 0.1276 0.6925 0.7120; 0.6275 0.8082 0.7119; 0.1272 0.2159 0.6796; 0.6272 0.2848 0.6796; 0.7453 0.0233 0.6631; 0.2452 0.4774 0.6631; 0.2645 0.9736 0.6601; 0.7644 0.5270 0.6601; 0.3898 0.7061 0.6347; 0.8899 0.7945 0.6347; 0.3741 0.2091 0.6011; 0.8740 0.2913 0.6011; 0.7591 0.0241 0.5806; 0.2591 0.4763 0.5806; 0.7385 0.5228 0.5804; 0.2384 0.9776 0.5804; 0.6212 0.7937 0.5575; 0.1212 0.7066 0.5575; 0.6210 0.2915 0.5214; 0.1210 0.2087 0.5214; 0.2390 0.4772 0.5000; 0.7390 0.0230 0.5000; 0.2598 0.9772 0.5000; 0.7598 0.5230 0.5000; 0.8777 0.7915 0.4786; 0.3778 0.7086 0.4786; 0.3775 0.2065 0.4424; 0.8775 0.2936 0.4424; 0.7603 0.0227 0.4195; 0.2602 0.4774 0.4195; 0.7397 0.5240 0.4194; 0.2396 0.9761 0.4194; 0.1247 0.7089 0.3989; 0.6247 0.7912 0.3989; 0.6088 0.2942 0.3653; 0.1087 0.2059 0.3653; 0.2343 0.4733 0.3399; 0.7342 0.0267 0.3399; 0.2534 0.9771 0.3369; 0.7535 0.5230 0.3369; 0.3717 0.7156 0.3204; 0.8716 0.7845 0.3204; 0.3711 0.1921 0.2880; 0.8710 0.3078 0.2880; 0.3482 0.5078 0.2612; 0.8481 0.9922 0.2612; 0.3358 0.8847 0.2469; 0.8361 0.6145 0.2468", "Zr": "0.9526 0.3869 0.6995; 0.4526 0.1139 0.6994; 0.9785 0.8676 0.6974; 0.4783 0.6330 0.6973; 0.0310 0.1166 0.6210; 0.5310 0.3839 0.6210; 0.5393 0.8870 0.6193; 0.0392 0.6137 0.6192; 0.9633 0.3845 0.5404; 0.4633 0.1158 0.5404; 0.9669 0.8841 0.5396; 0.4670 0.6162 0.5396; 0.5318 0.3840 0.4604; 0.0318 0.1161 0.4604; 0.0354 0.6157 0.4596; 0.5355 0.8844 0.4596; 0.9593 0.3867 0.3807; 0.4592 0.1134 0.3807; 0.4678 0.6164 0.3790; 0.9678 0.8836 0.3790; 0.5202 0.3673 0.3026; 0.0201 0.1327 0.3026; 0.5463 0.8865 0.3005; 0.0464 0.6136 0.3005"}}, "notes_on_the_results": {"doubts": ["The bare film that its change counts from lies on another cut of the crystal, so that change includes rearranging the film from one cut to the other.", "The bare film that its change counts from is only metastable, 0.16 J/m² over one that has left the phase, in r²SCAN+rVV10."]}, "run_times": ["a search of the faces with the learned potential PET-MAD, 14 runs (72 to 84 atoms): 166 to 1,369 s each on 16 vCPUs (AMD EPYC, Intel Xeon).", "relaxations with the learned potential PET-MAD, 6 runs (72 to 84 atoms): 29 to 106 s each on 8 vCPUs (AMD EPYC, Intel Xeon).", "a film's PBEsol single point in Quantum ESPRESSO (72 atoms): 893 s on 16 vCPUs (AMD EPYC).", "a crystal's PBEsol single point in Quantum ESPRESSO (24 atoms): 103 s on 8 vCPUs (AMD EPYC)."]}